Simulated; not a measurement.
{"reaction": "PMe2(NEt2) → PMe2 + NEt2", "what": "Loss of NEt2 from (diethylamino)dimethylphosphine as a radical, in the gas", "ligands": {"Me": "methyl", "NEt2": "diethylamido"}, "about": "Each species is calculated as one uncharged molecule in vacuum, in its lowest form found, whatever its form in a real solid, liquid or vapour. Molecules are chosen to fill series, and some have never been made.", "series": ["Loss of NEt2 from MMe2(NEt2) as a radical, in the gas", "Loss of X from PMe2X as a radical, in the gas", "Loss of NEt2 from P(NEt2)Z2 as a radical, in the gas"], "method": {"program": "The DFT code, in Gaussian basis sets, with all electrons and scalar relativity (X2C).", "structures": "Shapes, conformers and spins were searched with the learned potential OrbMol-v2. The lowest few of each spin were then relaxed in PBE0-D3(BJ), which also gave the harmonic vibrations. That used x2c-TZVPPall on C and H, and the energies' basis on other atoms.", "energies": "Single points on those structures, each with a search for lower electronic states, in x2c-TZVPPall (quadruple zeta from K on) with added diffuse functions, and with no counterpoise correction. Open shells are unrestricted, and so is a singlet where that lowers it. Each species has the spin that is lowest in ωB97M-V, which is the main method. ωB97M(2) is a double hybrid.", "CCSD(T)": "On restricted Hartree–Fock orbitals, in x2c-TZVPPall, plus MP2's change on going to x2c-QZVPPall with added diffuse functions. Hf to Hg instead have cc-pwCVTZ-PP and cc-pwCVQZ-PP, with core potentials. The valence is correlated, with any shells just under it, and the rest is frozen. It isn't extrapolated to a complete basis.", "thermal_terms": "An ideal gas at 1 bar, of rigid rotors with PBE0-D3(BJ)'s unscaled harmonic vibrations. The entropy of modes under about 100 cm⁻¹ is damped by Grimme's formula. Only one conformer counts, so entropies and free energies of floppy molecules are rough. All the methods share these terms, and the spin–orbit shift.", "charges_and_bond_orders": "Intrinsic charges and spin populations come from the DFT code's own form of intrinsic atomic orbitals, and bond orders are Wiberg–Mayer indices in similar orbitals.", "spin_orbit_coupling": "Only degenerate radicals' first-order lowering is counted, from their PBE0 orbitals, or for a free atom from the DFT code's built-in PBE atom."}, "check_against_measurements": "This reaction counts as unchecked, as the check had too few cases like it. On 36 measured main-group bond enthalpies (nearly all to H, halogens or alkyls, and none of them to Ga or In), ωB97M-V is off by a mean of 10 kJ/mol (3.1%), and passes the marks that were set beforehand.", "check_of_the_search": "Of 139 random reactions that were searched again, with 2.5 times the effort and other random starts, 0 of 263 species and 2 of 32 saddles came out over 4 kJ/mol lower. The largest fall in a barrier was 41 kJ/mol (13%). The reaction enthalpies moved by a mean of 0.1 kJ/mol (0.04%). That leaves out 1 whose repeat hadn't ended.", "products_less_reactants": {"enthalpy_at_298_K_kJ_per_mol": {"ωB97M-V": 290.3, "PBE0-D3(BJ)": 271.8, "r²SCAN-D4": 252.5, "ωB97M(2)": 294.8, "CCSD(T)": 288.5}, "agreement": "The 5 values agree on its sign. They span 42 kJ/mol, or 15% of ωB97M-V's.", "its_parts_kJ_per_mol": {"ωB97M-V electronic energy": 305.7, "spin–orbit shift": 0.0, "PBE0-D3(BJ) zero-point energy": -18.6, "heating to 298 K": 3.2}, "PBE0-D3(BJ)_entropy_at_298_K_J_per_mol_K": 192, "ωB97M-V_Gibbs_energy_at_1_bar_kJ_per_mol": {"298 K": 233, "500 K": 194, "700 K": 155}, "D3(BJ)_dispersion's_part_of_PBE0's_value_kJ_per_mol": 21.2}, "the_broken_bond_in_PBE0-D3(BJ)": {"ligand": "NEt2", "distances_Å": {"P–N": 1.694}, "bond_order": 0.94, "relaxed_force_constant_N_per_m": 391, "ligand's_intrinsic_charge_e": -0.28, "ligand's_Bader_charge_e": -0.7, "electronic_energy_to_part_the_unrelaxed_fragments_kJ_per_mol": 304, "their_relaxation_afterwards_kJ_per_mol": {"the rest": -1, "the ligand": -17}}, "ceilings_on_the_rate": {"method": "A rough ceiling, as no path was searched: the equilibrium constant, times the rate at which the two products would rejoin if every collision of hard spheres 5 Å across did so, and at most kT/h. A barrier to rejoining, a change of spin or the need to line up makes the real rate lower, perhaps by powers of ten. It's the forward rate alone, in the high-pressure limit, so a small molecule at a reactor's pressure can be far slower, and a surface far faster. The rates aren't checked against measurements, and an error of 10 kJ/mol changes one 8-fold at 300 °C. The methods share their entropies, whose error can be tenfold too, and isn't in the spread.", "200 °C": {"log10_of_the_rate_per_s": {"ωB97M-V": -12.1, "PBE0-D3(BJ)": -10.1, "r²SCAN-D4": -8.0, "ωB97M(2)": -12.6, "CCSD(T)": -11.9}, "spread_across_methods_in_powers_of_ten": 4.7, "in_ωB97M-V": {"set_by": "the products' parting", "ΔH_kJ_per_mol": 289, "log10_of_the_prefactor_of_exp(−ΔH/RT)_per_s": 19.8}}, "300 °C": {"log10_of_the_rate_per_s": {"ωB97M-V": -6.6, "PBE0-D3(BJ)": -4.9, "r²SCAN-D4": -3.1, "ωB97M(2)": -7.0, "CCSD(T)": -6.4}, "spread_across_methods_in_powers_of_ten": 3.9, "in_ωB97M-V": {"set_by": "the products' parting", "ΔH_kJ_per_mol": 288, "log10_of_the_prefactor_of_exp(−ΔH/RT)_per_s": 19.7}}, "400 °C": {"log10_of_the_rate_per_s": {"ωB97M-V": -2.7, "PBE0-D3(BJ)": -1.2, "r²SCAN-D4": 0.3, "ωB97M(2)": -3.0, "CCSD(T)": -2.5}, "spread_across_methods_in_powers_of_ten": 3.3, "in_ωB97M-V": {"set_by": "the products' parting", "ΔH_kJ_per_mol": 287, "log10_of_the_prefactor_of_exp(−ΔH/RT)_per_s": 19.6}}}, "species": [{"species": "PMe2(NEt2)", "name": "(diethylamino)dimethylphosphine", "formula": "C6H16NP", "spin": "singlet", "starts_relaxed": {"by the learned potential": 32, "by DFT, until clearly higher": 3}, "in_PBE0-D3(BJ)": {"bonds_to_the_centre": [{"ligand": "Me", "count": 2, "distances_Å": {"P–C": 1.837}, "bond_order": 0.95, "relaxed_force_constant_N_per_m": 285, "ligand's_intrinsic_charge_e": -0.2}, {"ligand": "NEt2", "count": 1, "distances_Å": {"P–N": 1.694}, "bond_order": 0.94, "relaxed_force_constant_N_per_m": 391, "ligand's_intrinsic_charge_e": -0.28}], "angles_degrees": {"C–P–C": [98], "C–P–N": [102, 105]}, "centre's_charge_e": {"intrinsic": 0.7, "Bader": 1.78}, "dipole_moment_D": 1.39, "highest_filled_level_eV": -6.15, "orbital_gap_eV": 5.94, "zero_point_energy_kJ_per_mol": 564.3, "entropy_at_298_K_J_per_mol_K": 438, "strongest_harmonic_infrared_bands_[cm⁻¹,km/mol]": [[1056, 67], [1234, 96], [1403, 68], [3034, 67], [3122, 126]], "atoms_Å": "P 0.000 0.000 0.000; C -1.365 -0.140 1.221; H -1.179 -0.899 1.985; H -2.293 -0.377 0.701; H -1.488 0.825 1.718; C 1.381 0.257 1.194; H 2.330 0.253 0.657; H 1.418 -0.497 1.985; H 1.262 1.238 1.661; C 2.014 -1.791 -2.207; C 0.519 -1.813 -1.924; N 0.170 -1.599 -0.533; C 0.331 -2.737 0.347; C -0.827 -3.719 0.272; H 2.213 -2.005 -3.260; H 2.547 -2.534 -1.611; H 2.431 -0.809 -1.976; H 0.027 -1.039 -2.516; H 0.095 -2.769 -2.250; H 1.271 -3.258 0.123; H 0.433 -2.381 1.374; H -0.956 -4.104 -0.741; H -1.759 -3.234 0.566; H -0.656 -4.572 0.933"}}, {"species": "PMe2", "name": "dimethylphosphorus", "formula": "C2H6P", "spin": "doublet", "⟨S²⟩_in_ωB97M-V": 0.753, "starts_relaxed": {"by the learned potential": 16, "by DFT, until clearly higher": 1}, "in_PBE0-D3(BJ)": {"bonds_to_the_centre": [{"ligand": "Me", "count": 2, "distances_Å": {"P–C": 1.839}, "bond_order": 1.02, "relaxed_force_constant_N_per_m": 285, "ligand's_intrinsic_charge_e": -0.17}], "angles_degrees": {"C–P–C": [98]}, "centre's_charge_e": {"intrinsic": 0.34, "Bader": 1.01}, "centre's_intrinsic_spin_population": 0.97, "dipole_moment_D": 1.52, "highest_filled_level_eV": -5.94, "orbital_gap_eV": 3.81, "zero_point_energy_kJ_per_mol": 193.1, "entropy_at_298_K_J_per_mol_K": 293, "strongest_harmonic_infrared_bands_[cm⁻¹,km/mol]": [[718, 21], [967, 27], [1459, 22], [3030, 22], [3103, 15]], "atoms_Å": "P 0.000 0.000 0.000; C 0.549 -0.385 -1.713; H -0.306 -0.633 -2.349; H 1.062 0.476 -2.142; H 1.233 -1.237 -1.720; C -0.792 -1.613 0.393; H -1.197 -1.593 1.405; H -0.068 -2.429 0.323; H -1.608 -1.826 -0.304"}}, {"species": "NEt2", "name": "diethylaminyl radical", "formula": "C4H10N", "smiles": "CC[N]CC", "spin": "doublet", "⟨S²⟩_in_ωB97M-V": 0.754}], "run_times": ["search over shapes, conformers and spins, with the learned potential OrbMol-v2, 3 runs (9 to 24 atoms): 14 to 81 s each on 4 vCPUs (AMD EPYC).", "PBE0-D3(BJ) relaxations and vibrations, in the DFT code (24 atoms): 203 s on 8 vCPUs (AMD EPYC).", "single points in four functionals, with PBE0's charges and bond orders, in the DFT code (24 atoms): 121 s on 8 vCPUs (AMD EPYC).", "PBE0-D3(BJ) relaxations and vibrations, in the DFT code, 2 runs (9 to 15 atoms): 48 to 53 s each on 4 vCPUs (AMD EPYC).", "single points in four functionals, with PBE0's charges and bond orders, in the DFT code, 2 runs (9 to 15 atoms): 57 to 64 s each on 4 vCPUs (AMD EPYC).", "CCSD(T) in a triple-zeta basis, and MP2 in a quadruple-zeta one, in the DFT code (24 atoms): 444 s on 32 vCPUs (AMD EPYC).", "CCSD(T) in a triple-zeta basis, and MP2 in a quadruple-zeta one, in the DFT code (9 atoms): 36 s on 8 vCPUs (AMD EPYC).", "CCSD(T) in a triple-zeta basis, and MP2 in a quadruple-zeta one, in the DFT code (15 atoms): 129 s on 16 vCPUs (AMD EPYC).", "PBE0-D3(BJ) single points of the two unrelaxed fragments, in the DFT code (15 atoms): 7 s on 8 vCPUs (AMD EPYC)."]}